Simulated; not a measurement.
{"property": "how strain changes a hop's barrier", "host": "zinc-blende GaP", "formula": "GaP", "defect": "an interstitial Sb", "symbol": "Sb_i", "method": "Plane-wave PAW DFT, in a supercell of 256 sites with one k-point away from Γ, Gaussian smearing of 0.01 eV and no symmetry, at 0 K and without vibrations, dispersion or spin–orbit coupling. The starts are the lowest form and the highest saddle of the lowest path for long-range travel that a search with elastic bands had found in r²SCAN, without strain and with an older build. r²SCAN relaxed the atoms to 0.005 eV/Å without strain, and to 0.01 at each strain of the series. The saddle, to twice those forces, came from a minimum-mode search that tested its curvature and order once but not its ends, and was mostly followed by relaxations across that mode and our own Newton steps along it. HSE06 and PBEsol each moved the atoms again, without strain. Each method has its own lattice and elastic constants, and its cutoff's middle is 450 eV in r²SCAN, 390 eV in HSE06 and 390 eV in PBEsol. Each relaxed cell was searched for lower electronic states. A strained one starts from the unstrained structure and magnetic order, so another form may come lower under strain. Dipoles come from the stress less the perfect supercell's, averaged over the defect's own symmetry. Charged formation energies have Kumagai and Oba's correction, with r²SCAN's static permittivity and its slope in the strain. Their dipoles take the band edge's own slope, in place of the program's estimated offset. A barrier is a plain difference of energies.", "known_error": "This kind missed its check against measurements. The main methods missed five measured migration volumes, all small, by 93% of their mean size on average. Only one was in a host with a gap, germanium, where r²SCAN has the right sign but over twice the size. No saddle's anisotropy was checked. A migration volume can depend on the supercell's size, mostly in oxides and Ge. In r²SCAN a larger supercell changed 13 of 77 migration volumes by over 10% and 0.5 Å³, with a median of 19% among those. Ten of them were among the 32 in oxides, and two among the five in Ge.", "definitions": "Strain and stress are positive in tension. The conventional cell's a lies along x and its b in the plane of x and y, and tensors are listed as xx, yy, zz, yz, xz and xy. The elastic dipole is minus the formation energy's slope in the strain, with the atoms' chemical potentials fixed. The relaxation volume is that energy's slope in the pressure, where 1 Å³ is 6.24 meV/GPa. It's the crystal's change of volume at a fixed number of sites. An atom's listed neighbours are only its nearest, and may leave out bonds that are over about a tenth longer. A charged defect's values depend on where its electrons go, and have the Fermi level tied to the valence band's top unless they name the conduction band. Where a strain splits either edge, dipoles and slopes take its mean. The barrier is the saddle's energy over the lowest form's, which needn't lie beside it, and leaves out the defect's formation. The migration dipole is the saddle's less the mean over the lowest form's orientations, and a positive migration volume means that pressure raises the barrier. Under biaxial strain the crystal is a film on the named plane with a free face, and under uniaxial stress a bar along the named direction with free sides, both by linear elasticity. Slopes are for the printed orientation under each equivalent plane or direction. The series takes at each sign the one that lowers the energy most, as if the defect could turn, and does so for the form and the saddle separately, so it gives the easiest copy of this hop, which needn't be enough for long-range travel. The barrier's slopes hold only while a strain splits the lowest form's orientations by less than kT.", "notes": ["In its lowest form the added Sb has taken a site of P, and the lattice nearby has made room for the P that it ousted.", "Another saddle on the path lay within 0.15 eV of this one, and could become the highest under strain.", "This charge needn't be the stable one at a given Fermi level."], "host_crystal": {"space_group": "F-43m", "a_b_c_Å": {"r²SCAN": [5.452, 5.452, 5.452], "HSE06": [5.465, 5.465, 5.465], "PBEsol": [5.438, 5.438, 5.438]}, "volume_per_atom_Å3": {"r²SCAN": 20.26, "HSE06": 20.4, "PBEsol": 20.1}, "bulk_modulus_GPa": {"r²SCAN": 88, "HSE06": 88, "PBEsol": 85}, "elastic_constants_in_r²SCAN_GPa": {"C11": 142, "C12": 61, "C44": 73}, "band_gap_eV": {"r²SCAN": 1.85, "HSE06": 2.27, "PBEsol": 1.46}, "gap_under_pressure_meV_per_GPa": {"r²SCAN": -19.1, "HSE06": -20.1, "PBEsol": -21.1}}, "lowest_form": {"charge": -1, "net_spin_μB": 0, "structure_in_r²SCAN": {"point_group_within_0.04_Å": "1", "in_words": "One Sb has 4 Ga at 2.57 to 2.60 Å, and lies 0.19 Å from a site of P, which in the perfect crystal has 4 neighbours at a mean 2.36 Å. One P lies between the sites, with 1 P at 2.11 Å and 2 Ga at 2.25 to 2.29 Å. One P lies between the sites, with 1 P at 2.11 Å and 2 Ga at 2.24 to 2.27 Å. A site of P, which in the perfect crystal has 4 neighbours at a mean 2.36 Å, is empty, with 4 Ga at 2.63 to 2.65 Å from its middle. The host's other largest moves are Ga by 0.54 Å and Ga by 0.36 Å.", "nearest_atoms_Å": ["P -0.44 0.16 0.95", "P -0.45 1.17 -0.90", "Sb 1.74 -1.96 -0.04", "Ga -2.37 2.09 -1.59", "Ga -2.36 -0.81 1.60", "Ga 0.47 -0.66 -1.90", "Ga 0.58 2.06 1.71", "Ga 0.36 -3.50 1.48", "Ga 3.30 -0.59 1.48", "Ga 3.28 -3.49 -1.43"]}, "Bader_charges_and_volumes_in_r²SCAN": "Sb -0.33 e and 30.7 Å³; P -0.66 e and 22.3 Å³; P -0.64 e and 22.2 Å³; the perfect host's Ga +0.92 e and 14.7 Å³; the perfect host's P -0.92 e and 25.8 Å³", "elastic_dipole_eV": {"r²SCAN": [18.7, 16.1, 27.1, -0.5, 0.2, 0.5], "HSE06": [18.4, 15.7, 26.4, -0.2, 0.2, 0.4], "PBEsol": [17.1, 14.3, 23.8, 0.0, 0.1, 0.4]}, "relaxation_volume_Å3": {"r²SCAN": 37.7, "HSE06": 36.8, "PBEsol": 34.7}, "relaxation_volume_with_the_Fermi_level_at_the_conduction_band_Å3": {"r²SCAN": 40.7, "HSE06": 40.1, "PBEsol": 38.1}}, "saddle": {"charge": -1, "net_spin_μB": 0, "structure_in_r²SCAN": {"point_group_within_0.04_Å": "mm2", "in_words": "One Sb lies between the sites, with 1 Ga at 2.41 Å and 2 P at 2.62 Å. One Ga has 2 P at 2.26 Å and 1 Sb at 2.41 Å, and lies 0.77 Å from a site of Ga, which in the perfect crystal has 4 neighbours at a mean 2.36 Å. The host's other largest moves are P by 0.78 Å, P by 0.78 Å, P by 0.33 Å and P by 0.33 Å.", "nearest_atoms_Å": ["Ga 0.00 0.00 -1.21", "Sb 0.00 0.00 1.21", "P 1.47 1.47 -2.10", "P -1.47 -1.47 -2.10", "P 1.85 -1.85 1.27", "P -1.85 1.85 1.27"]}, "Bader_charges_and_volumes_in_r²SCAN": "Sb -0.07 e and 26.4 Å³; Ga +0.66 e and 17.7 Å³", "elastic_dipole_eV": {"r²SCAN": [16.1, 16.1, 25.7, 0.0, 0.0, -7.9], "HSE06": [15.7, 15.7, 25.2, 0.0, 0.0, -7.4], "PBEsol": [14.0, 14.0, 23.4, 0.0, 0.0, -6.2]}, "relaxation_volume_Å3": {"r²SCAN": 35.2, "HSE06": 34.4, "PBEsol": 32.4}, "relaxation_volume_with_the_Fermi_level_at_the_conduction_band_Å3": {"r²SCAN": 38.2, "HSE06": 37.7, "PBEsol": 35.8}}, "hop": {"largest_moves_between_its_ends": "Sb by (1.4, -1.4, 0.0) Å, P by (0.6, -1.2, 0.6) Å and P by (1.2, -0.6, -0.6) Å", "barrier_eV": {"r²SCAN": 1.79, "HSE06": 1.78, "PBEsol": 1.5}, "migration_dipole_eV": {"r²SCAN": [-4.5, -4.5, 5.1, 0.0, 0.0, -7.9], "HSE06": [-4.5, -4.5, 5.1, 0.0, 0.0, -7.4], "PBEsol": [-4.3, -4.3, 5.0, 0.0, 0.0, -6.2]}, "migration_volume_Å3": {"r²SCAN": -2.5, "HSE06": -2.4, "PBEsol": -2.3}, "slopes_of_the_barrier": {"meV_per_%_of_biaxial_strain": {"(0 0 1)": {"r²SCAN": 134, "HSE06": 133, "PBEsol": 131}, "(0 1 0), (1 0 0)": {"r²SCAN": -44, "HSE06": -44, "PBEsol": -45}}, "meV_per_%_of_strain_under_uniaxial_stress": {"[1 1 0]": {"r²SCAN": 146, "HSE06": 141, "PBEsol": 128}, "[1 -1 0]": {"r²SCAN": -15, "HSE06": -10, "PBEsol": 1}, "[1 0 -1], [0 1 1], [0 1 -1], [1 0 1]": {"r²SCAN": -21, "HSE06": -22, "PBEsol": -22}}}, "classical_rates_with_an_assumed_prefactor_of_1e13_per_s": {"at_400_°C": {"log10_of_hops_per_s": {"r²SCAN": -0.4, "HSE06": -0.3, "PBEsol": 1.8}, "factor_at_1_GPa_of_pressure": {"r²SCAN": 1.3, "HSE06": 1.3, "PBEsol": 1.3}, "range_of_the_methods_in_decades": 2.2}}}, "agreement_of_the_methods": "Each of the defect's volumes and slopes has 3 methods. Of the 10 that aren't close to zero, they differ on the sign of 1 (the uniaxial slope for the barrier on [1 -1 0]), and their range is a median 7% of the largest size.", "series_in_r²SCAN": {"hydrostatic_pressure": {"volume_change_%": [-1.5, 0.0, 1.5], "pressure_GPa": [1.36, 0.0, -1.27], "lowest_form": {"mean_distance_from_Sb_to_its_4_nearest_Ga_Å": [2.57, 2.581, 2.593]}, "saddle": {"mean_distance_from_Sb_to_its_1_nearest_Ga_Å": [2.404, 2.41, 2.416]}, "barrier_eV": [1.771, 1.791, 1.812]}, "biaxial_strain_on_(0 0 1)_unless_another_is_named": {"strain_%": [-2.0, -1.0, 0.0, 1.0, 2.0], "stress_GPa": [-3.24, -1.57, 0.0, 1.46, 2.83], "volume_change_per_unit_strain": 1.15, "lowest_form": {"plane": ["(0 0 1)", "(0 0 1)", null, "(0 1 0)", "(0 1 0)"], "mean_distance_from_Sb_to_its_4_nearest_Ga_Å": [2.565, 2.573, 2.581, 2.591, 2.6]}, "saddle": {"plane": ["(0 0 1)", "(0 0 1)", null, "(0 1 0)", "(0 1 0)"], "mean_distance_from_Sb_to_its_1_nearest_Ga_Å": [2.414, 2.412, 2.41, 2.418, 2.426]}, "barrier_eV": [1.78, 1.781, 1.791, 1.821, 1.834]}, "uniaxial_stress_along_[1 1 0]_unless_another_is_named": {"strain_%": [-1.0, 0.0, 1.0], "stress_GPa": [-1.52, 0.0, 1.45], "volume_change_per_unit_strain": 0.56, "lowest_form": {"direction": ["[1 -1 0]", null, "[1 0 1]"], "mean_distance_from_Sb_to_its_4_nearest_Ga_Å": [2.577, 2.581, 2.587]}, "saddle": {"direction": ["[1 1 0]", null, "[1 0 -1]"], "mean_distance_from_Sb_to_its_1_nearest_Ga_Å": [2.409, 2.41, 2.414]}, "barrier_eV": [1.709, 1.791, 1.806]}}, "run_times": ["r²SCAN relaxation and search for lower states of the perfect supercell, in the DFT code (256 atoms): 176 s on 32 vCPUs (AMD EPYC).", "r²SCAN relaxation and search for lower states, in the DFT code (257 atoms): 336 s on 32 vCPUs (AMD EPYC 9755).", "r²SCAN relaxations and searches for lower states under strain of the perfect supercell, in the DFT code, 7 runs (256 atoms): 272 to 649 s each on 32 vCPUs (AMD EPYC).", "r²SCAN relaxations and searches for lower states under strain, in the DFT code (257 atoms): 2,073 s on 32 vCPUs (AMD EPYC 9755).", "r²SCAN saddle search and search for lower states, in the DFT code (257 atoms): 1,060 s on 32 vCPUs (Intel Xeon 6975P-C).", "r²SCAN saddle searches and searches for lower states under strain, in the DFT code (257 atoms): 2,327 s on 32 vCPUs (AMD EPYC 9755).", "HSE06 relaxation and search for lower states of the perfect supercell, in the DFT code (256 atoms): 56 s on one H200.", "HSE06 relaxation and search for lower states, in the DFT code (257 atoms): 61 s on one H100.", "HSE06 saddle search and search for lower states, in the DFT code (257 atoms): 63 s on one H100.", "PBEsol relaxation and search for lower states of the perfect supercell, in the DFT code (256 atoms): 196 s on 16 vCPUs (AMD EPYC).", "PBEsol relaxation and search for lower states, in the DFT code (257 atoms): 355 s on 16 vCPUs (AMD EPYC 9755).", "PBEsol saddle search and search for lower states, in the DFT code (257 atoms): 399 s on 16 vCPUs (Intel Xeon 6975P-C)."]}